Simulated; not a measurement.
{"formula": "MgZn3Se4", "space_group": "P-43m", "property": "a dopant's or impurity's charge states, levels and formation energy", "of": {"defect": "Co on Mg's site"}, "series": ["Guests on Mg's site in MgZn3Se4 (P-43m)", "Co on Mg's site in different crystals"], "results": {"r²SCAN": {"method": {"name": "r²SCAN supercell at one k-point, searched from several starting structures in PBEsol, corrected for its size, and set against HSE06's band edges", "program": "VASP 6.6.1 for the supercells and the alignment of the band edges, and our DFT code for the host's permittivities, gap in HSE06 and competing phases, with our own scripts for the search, the relaxations and the size correction", "known_error": "As it's run here, against 45 measured levels of 3d metals on a site (19 in Si or Ge), this method was 0.21 eV off on average, or 17% of the gap (101% at worst), and mostly too high, where guessing mid-gap is 24% off. Any that it didn't find in the gap (8) count as at its edge. That missed our pass mark, since it often mistook the change from one guest to another. As it's run here, 30 levels of 3d metals were 0.19 eV from measured ones on average, or 22% of their mean depth, and mostly too high. Any that it didn't find in the gap (1) count as at its edge. The tests of the method as it's run here weren't blind: the calculation, and our rules for which values count, were refined after results on those cases had been seen, though nothing was fitted to them. With earlier builds and no larger supercell, a blind test passed our mark on 28 levels of Ti to Cu, nearly all in tetrahedral semiconductors, whose depths were 0.18 eV from measured ones on average (21% of the mean depth), though both in gaps of over 3.5 eV were 0.8 eV too high. Formation energies were checked only for 8 interstitial 3d metals in Si, and were 0.43 eV (16%) from measured ones on average, and mostly too low.", "formation_energies": "They are VASP's, all lowered by 0.05 eV, which is our DFT code's difference from it on single points at a charge of 0, each with its own elements. That is because VASP's PAW files here are lighter."}, "values": {"host_band_gap_in_HSE06_eV": 2.64, "stable_charges": [1, 0, -1], "transition_levels": [{"charges": "+1/0", "above_valence_band_eV": 0.05, "below_conduction_band_eV": 2.59}, {"charges": "0/-1", "above_valence_band_eV": 2.5, "below_conduction_band_eV": 0.14}], "formation_energy_with_fermi_level_at_valence_band_top_eV": {"+1": -0.09, "0": -0.03, "-1": 2.46}, "formation_energy_with_fermi_level_in_mid_gap_eV": -0.03, "growth_for_these_energies": {"favours_the_defect": "most", "chemical_potentials_from_elements_at_0_K_eV": {"Co": -0.13, "Mg": -2.42}, "in_equilibrium_with": ["the phases into which the crystal would decompose, in its place", "solid CoSe (structure by analogy)", "solid MgSe from the Materials Project"]}, "unpaired_electrons": {"+1": 4, "0": 3, "-1": 2}}, "bader_charges": {"method": "Bader's partition of r²SCAN's density in our DFT code, on VASP's structures and spins, in units of e. They are usually much smaller than formal charges.", "by_the_cell's_charge": {"+1": {"guest": 0.91, "atom_that_it_replaces": 1.64, "nearest_neighbours": [{"element": "Se", "count": 4, "mean_charge": -0.77, "in_the_perfect_crystal": -1.04}]}, "0": {"guest": 0.84, "atom_that_it_replaces": 1.64, "nearest_neighbours": [{"element": "Se", "count": 4, "mean_charge": -0.84, "in_the_perfect_crystal": -1.04}]}, "−1": {"guest": 0.54, "atom_that_it_replaces": 1.64, "nearest_neighbours": [{"element": "Se", "count": 4, "mean_charge": -0.85, "in_the_perfect_crystal": -1.04}]}}}, "second_code": {"method": "Our DFT code repeated the stable states in r²SCAN as single points on VASP's structures and spins, with its own PAW files and its own energies of the elements. It then searched each for a lower electronic state, with the spin free and the atoms held. The structures, the band edges, any change in a larger supercell and any hydrogen-like estimate are taken from the first calculation, so those aren't checked.", "levels_above_valence_band": {"(+1/0)": {"VASP_eV": 0.05, "dft_eV": 0.05, "difference_as_percent_of_the_gap": -0.2}, "(0/−1)": {"VASP_eV": 2.5, "dft_eV": 2.5, "difference_as_percent_of_the_gap": 0.0}}, "formation_energy_from_the_elements_in_mid_gap": {"VASP_eV": 2.31, "dft_eV": 2.26, "difference_as_percent": -2.3}, "search_by_charge": {"+1": "It found no state more than 0.05 eV lower.", "0": "It found no state more than 0.05 eV lower.", "−1": "It found no state more than 0.05 eV lower."}}}, "HSE06": {"method": {"name": "HSE06 supercell at one k-point, with the atoms relaxed from where r²SCAN left them after a search in PBEsol, and corrected for its size", "program": "Our DFT code, after the semilocal runs in VASP 6.6.1, with our own scripts for the search, the relaxations and the size correction", "known_error": "As it's run here, against 45 measured levels of 3d metals on a site (19 in Si or Ge), this method was 0.18 eV off on average, or 16% of the gap (101% at worst), where guessing mid-gap is 24% off. Any that it didn't find in the gap (7) count as at its edge. That missed our pass mark, since it often mistook the change from one guest to another. As it's run here, 30 levels of 3d metals were 0.18 eV from measured ones on average, or 21% of their mean depth. Any that it didn't find in the gap (5) count as at its edge. The tests of the method as it's run here weren't blind: the calculation, and our rules for which values count, were refined after results on those cases had been seen, though nothing was fitted to them."}, "values": {"host_band_gap_eV": 2.64, "stable_charges": [0], "transition_levels": []}}, "DD-RSH-CAM": {"method": {"name": "DD-RSH-CAM supercell at one k-point, with the atoms relaxed from where r²SCAN left them after a search in PBEsol, and corrected for its size", "program": "Our DFT code, after the semilocal runs in VASP 6.6.1, with our own scripts for the search, the relaxations and the size correction", "known_error": "As it's run here, against 42 measured levels of 3d metals on a site (19 in Si or Ge), this method was 0.23 eV off on average, or 19% of the gap (89% at worst), where guessing mid-gap is 24% off. Any that it didn't find in the gap (7) count as at its edge. That missed our pass mark, since it often mistook the change from one guest to another. It gave no value for 3 more. As it's run here, 27 levels of 3d metals were 0.44 eV from measured ones on average, or 51% of their mean depth. We count that as a miss. Any that it didn't find in the gap (7) count as at its edge. It gave no value for 3 more, which may be the harder ones. The tests of the method as it's run here weren't blind: the calculation, and our rules for which values count, were refined after results on those cases had been seen, though nothing was fitted to them."}, "values": {"host_band_gap_eV": 3.37, "stable_charges": [0], "transition_levels": []}}}, "agreement": "The functionals r²SCAN, HSE06 and DD-RSH-CAM disagree on whether this defect can turn positive (a donor level) or negative (an acceptor level): in r²SCAN it is stable at a charge of +1, 0 and −1; in HSE06 and DD-RSH-CAM at 0. A level counts here however deep it is, and needn't dope the crystal. No level has a value in two of them. These results aren't independent: the hybrids start from r²SCAN's structures and spins, or from each other's, and try no other charge, and r²SCAN takes HSE06's band edges.", "formation_energy_from_the_elements_in_mid_gap": {"about": "The guest comes from its element at 0 K, and any atom that it replaces returns to its own, so no compound limits their chemical potentials. The Fermi level is in the middle of HSE06's gap, and each method has its own lowest charge there. The elements have r²SCAN's structures and magnetic orders in each method, but for weak moments and moves worth under 0.05 eV, and any change that r²SCAN found in a larger supercell is added in each. Unless it's noted otherwise, the r²SCAN and rev-vdW-DF2 values are VASP's, shifted by our DFT code's difference from it on single points in r²SCAN. The HSE06 value comes from the same code and supercells as its levels, with no dispersion forces. The rev-vdW-DF2 value comes from single points in VASP on r²SCAN's structures and spins, at each charge within 0.5 eV of the lowest in r²SCAN. HSE06's and rev-vdW-DF2's formation energies haven't been checked against measurements. HSE06's value rests on elemental Co, and a hybrid is poorly suited to a magnetic metal.", "r²SCAN": {"program": "VASP, shifted towards our DFT code", "charge": 0, "energy_eV": 2.26}, "HSE06": {"program": "our DFT code", "charge": 0, "energy_eV": 1.16, "by_charge_with_fermi_level_at_valence_band_top_eV": {"0": 1.16}}, "rev-vdW-DF2": {"program": "VASP, shifted towards our DFT code", "charge": 0, "energy_eV": 2.73}, "agreement": {"on_the_sign": "they agree", "spread_eV": 1.57, "spread_as_percent_of_the_mean_size": 77}}, "explaining_quantities": {"about": "These are for the first supercell, and the charges that came out stable, except those whose energy is only an estimate. Each functional relaxes from the last one's structure, and stops once it's predicted to gain under 8 meV more (16 in r²SCAN, after its first step), so distances may be a few hundredths of an Å off its own minimum, or still the last one's. One k-point can split bonds that should be equal, by as much as 6% for a soft centre in a narrow gap, and so a splitting of that size doesn't show a real distortion. A guest's move off its site may be false too. Orbitals are Kohn–Sham ones at the supercell's one k-point, which misses the band edges, and count from that functional's own valence-band top with no correction for the cell's charge, so they aren't transition levels. The nearest atoms needn't all be bonded.", "host_band_edges_on_r²SCAN's_structure_with_the_mean_potentials_aligned": {"r²SCAN": {"valence_band_top_eV": 0.0, "conduction_band_bottom_eV": 2.12}, "HSE06": {"valence_band_top_eV": -0.35, "conduction_band_bottom_eV": 2.29}}, "host_static_permittivity_in_r²SCAN_principal_values": [8.8, 8.8, 8.8], "r²SCAN": {"moments_and_shares": "within VASP's atomic spheres", "nearest_atoms_of_the_replaced_atom_Å": {"Se": [2.54, 2.54, 2.54, 2.54]}, "by_charge": {"+1": {"nearest_atoms_Å": {"Se": [2.4, 2.4, 2.4, 2.4]}, "guest_off_its_site_Å": 0.0, "largest_move_of_a_host_atom_Å": 0.15, "the_cell's_moment_μB": 4, "moment_on_the_guest_μB": 2.62, "highest_filled_orbital": {"eV": -0.39, "percent_on_the_guest": 6}, "lowest_empty_orbital": {"eV": 0.07, "percent_on_the_guest": 78}}, "0": {"nearest_atoms_Å": {"Se": [2.44, 2.44, 2.44, 2.44]}, "guest_off_its_site_Å": 0.0, "largest_move_of_a_host_atom_Å": 0.11, "the_cell's_moment_μB": 3, "moment_on_the_guest_μB": 2.45, "highest_filled_orbital": {"eV": -0.12, "percent_on_the_guest": 69}, "lowest_empty_orbital": {"eV": 1.98, "percent_on_the_guest": 86}}, "-1": {"nearest_atoms_Å": {"Se": [2.4, 2.42, 2.44, 2.45]}, "guest_off_its_site_Å": 0.14, "largest_move_of_a_host_atom_Å": 0.18, "the_cell's_moment_μB": 2, "moment_on_the_guest_μB": 1.86, "highest_filled_orbital": {"eV": 2.15, "percent_on_the_guest": 86}, "lowest_empty_orbital": {"eV": 3.58, "percent_on_the_guest": 20}}}}, "HSE06": {"moments_and_shares": "Hirshfeld's and Voronoi's, in our DFT code", "nearest_atoms_of_the_replaced_atom_Å": {"Se": [2.54, 2.54, 2.54, 2.54]}, "by_charge": {"0": {"nearest_atoms_Å": {"Se": [2.45, 2.45, 2.45, 2.45]}, "guest_off_its_site_Å": 0.0, "largest_move_of_a_host_atom_Å": 0.09, "the_cell's_moment_μB": 3, "moment_on_the_guest_μB": 2.63, "highest_filled_orbital": {"eV": -0.35, "percent_on_the_guest": 4}, "lowest_empty_orbital": {"eV": 3.25, "percent_on_the_guest": 72}}}}, "DD-RSH-CAM": {"moments_and_shares": "Hirshfeld's and Voronoi's, in our DFT code", "nearest_atoms_of_the_replaced_atom_Å": {"Se": [2.53, 2.53, 2.53, 2.53]}, "by_charge": {"0": {"nearest_atoms_Å": {"Se": [2.48, 2.48, 2.48, 2.48]}, "guest_off_its_site_Å": 0.0, "largest_move_of_a_host_atom_Å": 0.05, "the_cell's_moment_μB": 3, "moment_on_the_guest_μB": 2.83, "highest_filled_orbital": {"eV": -0.38, "percent_on_the_guest": 2}, "lowest_empty_orbital": {"eV": 4.82, "percent_on_the_guest": 13}}}}}, "structure": {"host": {"relaxed_in": "r²SCAN", "relaxed_by": "our DFT code", "cell": {"a": 5.738}, "sites": [["Mg", "1a", 0, 0, 0], ["Zn", "3c", 0, 0.5, 0.5], ["Se", "4e", 0.2562, 0.2562, 0.2562]], "starting_structure": "an ordered model of a disordered alloy, made by putting other elements into a structure from the Materials Project or the Crystallography Open Database and relaxing it with the learned potential PET-OMat"}, "defect_in_r²SCAN": {"supercell_vectors_Å": [[-5.738, -5.738, 5.738], [-5.738, 5.738, 5.738], [-5.738, 0.0, -11.475]], "the_16_nearest_atoms_from_the_guest_by_charge_Å": {"+1": [["Se", 1.37, -1.41, -1.38], ["Se", -1.37, -1.41, 1.37], ["Se", -1.37, 1.42, -1.37], ["Se", 1.37, 1.41, 1.37], ["Zn", -2.85, 0.03, 2.86], ["Zn", -2.86, -2.86, -0.05], ["Zn", 2.87, -0.03, 2.85], ["Zn", -2.86, -0.03, -2.86], ["Zn", 0.05, -2.86, 2.86], ["Zn", 2.86, -2.86, 0.04], ["Zn", -0.04, -2.86, -2.87], ["Zn", 2.86, 0.03, -2.86], ["Zn", -0.03, 2.86, 2.87], ["Zn", 0.04, 2.85, -2.88], ["Zn", -2.87, 2.86, 0.04], ["Zn", 2.88, 2.86, -0.04]], "0": [["Se", 1.41, 1.41, 1.41], ["Se", -1.4, 1.41, -1.41], ["Se", 1.42, -1.4, -1.41], ["Se", -1.41, -1.4, 1.41], ["Zn", -0.01, -2.83, -2.84], ["Zn", 0.01, -2.84, 2.84], ["Zn", -2.84, 2.84, 0.01], ["Zn", 2.84, 2.84, -0.01], ["Zn", -2.84, -2.85, -0.01], ["Zn", 2.84, -2.84, 0.01], ["Zn", 2.85, -0.02, 2.84], ["Zn", -2.85, -0.02, -2.84], ["Zn", -0.01, 2.85, 2.85], ["Zn", 0.02, 2.85, -2.85], ["Zn", -2.85, 0.02, 2.86], ["Zn", 2.86, 0.01, -2.86]], "-1": [["Se", 1.43, -1.29, -1.42], ["Se", -1.47, -1.25, 1.47], ["Se", -1.41, 1.5, -1.32], ["Se", 1.32, 1.49, 1.42], ["Zn", -0.01, -2.71, -2.81], ["Zn", 2.82, -2.7, 0.02], ["Zn", -0.07, -2.69, 2.87], ["Zn", -2.88, -2.69, 0.08], ["Zn", -2.85, 0.16, -2.77], ["Zn", 2.77, 0.15, 2.86], ["Zn", 2.84, 0.12, -2.84], ["Zn", 2.76, 2.93, 0.07], ["Zn", -0.07, 2.94, -2.76], ["Zn", -2.85, 2.94, 0.02], ["Zn", -0.02, 2.94, 2.86], ["Zn", -2.89, 0.11, 2.9]]}}}, "notes": {"on all the methods": ["Charges from +3 to −3 were calculated, in a supercell of 48 atoms whose images lie 9.9 Å apart. There, at one mean-value k-point, away from Γ, VASP relaxed 47 defect structures with PBEsol, and then, with r²SCAN, the best at each charge that the defect held. A relaxation stops, often at its first step in the second functional, once it is predicted to gain under 4 meV more in the first or 8 meV in the second (16 after its first step), and that gain is counted. One that runs out of steps may have up to 50 meV left. The size correction (after Kumagai and Oba) uses a static permittivity of 8.8. Of the structures in PBEsol, 12 began from random distortions, at charges of +1, 0 and −1. Where PBEsol left other forms near the best there, the lowest few were relaxed in r²SCAN too. That stage found no clearly lower state that is counted.", "With r²SCAN, VASP also ran the states that are stable or nearly so in a larger supercell, of 96 atoms whose images lie 14.1 Å apart, but at a charge of +1, a carrier that was held in the first cell didn't stay localised there by our test, which can be too strict. So they all keep the first cell's energies, of which that state's is less sure than usual.", "Only the nearest neighbours are listed, so longer bonds may be left out.", "Every value leaves out spin–orbit coupling, which in r²SCAN narrows the host's gap by 0.12 eV (6%).", "The host was relaxed with its symmetry kept. On a coarser k-mesh that both codes took, VASP's gap with the supercell's PAW files differs from our DFT code's in HSE06 by −0.017 eV (−0.7%), and in DD-RSH-CAM by −0.040 eV (−1.2%).", "DD-RSH-CAM's share of exact exchange comes from the electronic permittivity in r²SCAN, and wasn't made self-consistent. Fitted to the screening in the random-phase approximation on r²SCAN's bands, its inverse range is 1.21 Å⁻¹.", "The search can still miss a lower structure. In 91 settled defects of a random sample, twelve further random starting structures at each charge that they held lowered the least energy at some Fermi level by over 0.1 eV in 11, in r²SCAN's first supercell. The median of those falls was 0.4 eV (17% of the gap), and the largest 1.9 eV. Counting unstable charges too, 27 of 424 states fell by over 0.1 eV. This record's values include no such further random structures.", "To scale any error here, 0.1 eV is 3.8% of this crystal's gap in HSE06. The tests and other runs of ours that the methods' notes cite mostly used earlier builds of the programs."], "on r²SCAN": ["Aligned by the mean electrostatic potential, HSE06's valence-band top lies 0.35 eV below r²SCAN's, and its conduction-band bottom 0.17 eV above r²SCAN's, whose gap is 2.12 eV with the supercell's settings. Unless it is said below, a deep level stays put while those edges move, so its depth changes by that edge's shift.", "At a charge of +1, with four unpaired electrons and 75% of the atoms' spin on one Co, it has 4 Se at 2.40 Å, where Mg had 4 Se at 2.55 Å. At a charge of 0, with three unpaired electrons and 90% of the atoms' spin on one Co, it has 4 Se at 2.44 Å, where Mg had 4 Se at 2.55 Å. At a charge of −1, with two unpaired electrons and 96% of the atoms' spin on one Co, it has 4 Se at 2.40 to 2.45 Å, where Mg had 4 Se at 2.55 Å.", "These energies put the crystal 14 meV per atom above its competing phases of other formulas, which is within the functional's error, so it is taken as level with them, which narrows the chemical potentials' range or fixes them.", "Where Co has a partly filled d or f shell, its levels are less sure, since r²SCAN misplaces such a shell.", "These numbers aren't settled, and are only for information. With the Fermi level at the valence-band top, the formation energy came out at 0.62 eV at a charge of +2.", "With the Fermi level at the valence-band top, the formation energy is 1.15 eV at a charge of +3, 6.67 eV at −2 and 11.27 eV at −3. By these runs those charges are never stable, and in a larger cell the defect may not keep them.", "With the Fermi level less than 0.09 eV above the valence-band top, or less than 0.18 eV below the conduction-band bottom, its energy is below zero, so it would form until it had pushed the Fermi level back. When neutral it costs about nothing, so it mixes freely with the host.", "The level (+1/0) lies inside r²SCAN's own valence band, and would leave the gap if it moved with that edge to HSE06's. The level (0/−1) lies inside r²SCAN's own conduction band, and would leave the gap if it moved with that edge to HSE06's. The level (+1/0) lies so near the valence-band top that the charge +1 may not be stable. HSE06 often makes so wide a gap too narrow, by a few tenths of an eV or, in the widest, by over 2 eV, so levels may lie further from one edge or both than is given, and one just inside the true gap may be missed. The edges' error also passes into the formation energies of charged states, and of those with a shallow or localised carrier.", "The chemical potentials rest on energies at 0 K in r²SCAN, by our DFT code, of the elements, the host and any competing phases, each relaxed within its symmetry and searched for lower magnetic states in small cells. Those phases were picked from lists of known and predicted crystals by earlier calculations and learned potentials' estimates, so one may have been missed. Unmeasured cells that seem to be only the host with a little of the guest weren't counted.", "The formation energy depends only on the difference between the two chemical potentials, and other pairs may give the same."], "on HSE06": ["Our DFT code then relaxed the perfect cell and nine of the defect's structures in HSE06, on the same lattice. The perfect cell's atoms hardly moved. The valence-band top and the gap of 2.64 eV are HSE06's by our DFT code for the crystal's own cell, whose atoms were relaxed likewise, but on a k-mesh and with its symmetry kept. That hardly changed the gap.", "At each structure's end our DFT code searched for a lower electronic state, with the net spin free. The atoms were held in that search, so it can miss a state that is lower only once they have moved. At a charge of +3 it found a state 0.26 eV lower, with a net moment of 0.0 μB, which isn't counted, since a carrier is in a band or a wide orbital there, which gains too much by exchange with itself in so small a cell. At a charge of −3 it found a state 0.32 eV lower, with a net moment of 0.0 μB, which isn't counted, since a carrier is in a band or a wide orbital there, which gains too much by exchange with itself in so small a cell.", "The defect is neutral at every Fermi level, with no level found in the gap. No positive state was found to be stable in the gap (though the crossing (+1/0) lies only 0.44 eV inside the valence band). No negative state was found to be stable in the gap (though the crossing (0/−1) lies only 0.08 eV inside the conduction band).", "Counting from the valence-band top, the study from r²SCAN's energies, in the same gap, has (+1/0) at 0.05 eV; (0/−1) at 2.49 eV.", "At a charge of 0, with three unpaired electrons and 88% of the atoms' spin on one Co, it has 4 Se at 2.45 Å, where Mg had 4 Se at 2.55 Å.", "In HSE06 some of the charge is in a band at a charge of −2, so that state is left out.", "The defect's own relaxation in HSE06 gained 0.05 eV at +3, 0.10 eV at +2, 0.02 eV at +1, 0.01 eV at 0, 0.01 eV at −1 and 0.01 eV at −3.", "Where Co has a partly filled d or f shell, its levels are less sure, since its starting structures and spins come from semilocal functionals, and a hybrid too can misplace such a shell.", "HSE06 often makes so wide a gap too narrow, by a few tenths of an eV or, in the widest, by over 2 eV, so levels may lie further from one edge or both than is given, and one just inside the true gap may be missed."], "on DD-RSH-CAM": ["Our DFT code then relaxed the perfect cell and ten of the defect's structures in DD-RSH-CAM, on the same lattice. The perfect cell's atoms moved by up to 0.02 Å, which gained 0.03 eV, and the defect's structures were given the same moves beforehand. The valence-band top and the gap of 3.37 eV are DD-RSH-CAM's by our DFT code for the crystal's own cell, whose atoms were relaxed likewise, but on a k-mesh and with its symmetry kept. That widened the gap by 0.01 eV. DD-RSH-CAM's share of exact exchange falls from 100% at short range to 17% at long range, which is the inverse of the crystal's electronic permittivity, and is half way between at 0.4 Å.", "At each structure's end our DFT code searched for a lower electronic state, with the net spin free. The atoms were held in that search, so it can miss a state that is lower only once they have moved. At a charge of +1 it found a state 0.08 eV lower, with a net moment of 4.0 μB, which isn't counted, since a carrier is in a band or a wide orbital there, which gains too much by exchange with itself in so small a cell.", "The defect is neutral at every Fermi level, with no level found in the gap. No positive state was found to be stable in the gap (though the crossing (+1/0) lies only 0.42 eV inside the valence band). No negative state was found to be stable in the gap.", "Counting from the valence-band top, the study from r²SCAN's energies, in HSE06's gap of 2.6 eV, has (+1/0) at 0.05 eV; (0/−1) at 2.49 eV. That puts (+1/0) 2.59 eV and (0/−1) 0.14 eV below HSE06's conduction-band bottom.", "At a charge of 0, with three unpaired electrons and 94% of the atoms' spin on one Co, it has 4 Se at 2.48 Å, where Mg had 4 Se at 2.53 Å.", "In DD-RSH-CAM some of the charge is in a band at a charge of +3, +2, −2 and −3, so those are left out.", "The defect's own relaxation in DD-RSH-CAM gained 0.15 eV at +1, 0.07 eV at 0 and 0.06 eV at −1.", "Where Co has a partly filled d or f shell, its levels are less sure, since its starting structures and spins come from semilocal functionals, and a hybrid too can misplace such a shell."]}, "run_times": ["HSE06 single point, with a search for lower states, in our DFT code (48 atoms): 208 s on 8 vCPUs (AMD EPYC).", "HSE06 relaxation, with a search for lower states, in our DFT code, 10 runs (48 atoms): 92 to 4,376 s each on 8 vCPUs (AMD EPYC, Intel Xeon).", "HSE06 band edges of the host in our DFT code, 2 runs (8 atoms): 11 s each on 16 vCPUs (AMD EPYC).", "HSE06 relaxation of the host's own cell in our DFT code (8 atoms): 14 s on 8 vCPUs (AMD EPYC).", "DD-RSH-CAM single point, with a search for lower states, in our DFT code (48 atoms): 664 s on 8 vCPUs (Intel Xeon).", "DD-RSH-CAM relaxation, with a search for lower states, in our DFT code, 11 runs (48 atoms): 188 to 10,827 s each on 8 vCPUs (AMD EPYC, Intel Xeon).", "DD-RSH-CAM band edges of the host in our DFT code, 2 runs (8 atoms): 29 to 48 s each on 16 vCPUs (Intel Xeon).", "DD-RSH-CAM relaxation of the host's own cell in our DFT code (8 atoms): 32 s on 8 vCPUs (Intel Xeon).", "HSE06 single point of a reference in our DFT code, 2 runs (2 atoms): 15 to 239 s each on 8 vCPUs (AMD EPYC).", "r²SCAN single point, with a search for lower states, in our DFT code, 4 runs (48 atoms): 126 to 554 s each on 8 vCPUs (AMD EPYC, Intel Xeon).", "r²SCAN single point of a reference in our DFT code, 2 runs (2 atoms): 3 to 28 s each on 8 vCPUs (AMD EPYC)."]}